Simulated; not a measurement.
{"formula": "Ra2CrPuO6", "space_group": "Fm-3m", "property": "magnetic ground state among collinear orders", "method": {"name": "r²SCAN+U (U = 1 eV on Cr)", "program": "dft", "known_error": "On oxides and halides with a U in our tests, it told rightly whether a magnet has a net moment or is an antiferromagnet in 158 of 184, missed measured ordered moments by 0.3 μB on average, and gave an order to 10 of 11 that really have none."}, "notes": ["The moments are spins alone, and a site's is that within a sphere whose radius is about 0.4 of its atom's shortest bond.", "The values with spin–orbit coupling rest on a further run, with no atom moved and the spins started along c. All the others leave it out. A small change in an actinide's spin doesn't show that the coupling matters little.", "Nearly all the compounds of Ra from which the hull is built are copies of like elements' compounds, so a missing competing phase is likelier than usual.", "A partly filled 5f shell has several states in r²SCAN, and a calculation can end in one that is up to 0.1 eV per atom above the lowest, with another gap and another ranking of the magnetic orders.", "The moments on plutonium are the spins alone, without the orbital moment, which opposes the spin and is usually as large or larger. The real moments on plutonium, and their order, may be quite different, or they may vanish.", "The fillings of the 5f orbitals in these states weren't compared, so some of the difference between them may not be a coupling of the spins.", "r²SCAN puts the filled 5f levels of plutonium too high and the empty ones too low, so the real gap may be much wider than r²SCAN's, as it was by 1.5 to 2 eV in our tests of three dioxides."], "caution": "Some of these results are doubtful; see the notes after them.", "structure": {"cell": {"a": 8.385}, "sites": [["Ra", "8c", 0.25, 0.25, 0.25], ["Cr", "4a", 0, 0, 0], ["Pu", "4b", 0.5, 0.5, 0.5], ["O", "24e", 0.2437, 0, 0]], "relaxed_in": "r²SCAN+U (U = 1 eV on Cr)", "starting_structure": "a guess, made by putting other elements into another crystal's structure, with its cell estimated from like compounds, by learned potentials and a fit to DFT's volumes"}, "values": {"magnetic_order": "ferrimagnetic", "kind_of_order_is_decided_in_this_method": true, "net_moment_μB_per_formula_unit": 0.0, "site_moments_μB": {"Cr": 2.48, "Pu": -2.67}, "with_spin_orbit": {"sizes_of_spin_moments_μB": {"Cr": 2.48, "Pu": 2.48}, "net_spin_moment_μB_per_formula_unit": 0.18}, "without_it_on_the_same_k_points": {"sizes_of_spin_moments_μB": {"Cr": 2.48, "Pu": 2.67}, "net_spin_moment_μB_per_formula_unit": 0.0}, "list_of_orders_from_another_structure_or_filling": [{"order": "spins opposed in half of the Cr–Pu pairs at 4.20 Å", "energy_meV_per_magnetic_atom": -186}, {"order": "spins opposed in 2/3 of the Cr–Pu pairs at 4.20 Å", "energy_meV_per_magnetic_atom": -129}, {"order": "spins opposed in 1/3 of the Cr–Pu pairs at 4.20 Å", "energy_meV_per_magnetic_atom": -102}, {"order": "the ground state's order (spins opposed in all of the Cr–Pu pairs at 4.20 Å)", "energy_meV_per_magnetic_atom": -24}, {"order": "parallel spins", "energy_meV_per_magnetic_atom": 0}]}, "ground_state": {"method": "r²SCAN+U", "program": "dft", "energy_above_hull_meV_per_atom": 3}, "notes_on_the_results": {"notes": ["By their coarse meshes of k-points, the list's energies can be several meV off.", "The runs in the list of orders had another structure, spin state or filling of the orbitals than the ground state, so their energies don't measure the coupling of its spins.", "Spins are opposed in all of the Cr–Pu pairs at 4.19 Å and in none of the Cr–Cr pairs at 5.93 Å. The pairs that O bridges at over 140° are Cr–O–Pu at 4.19 Å (180°), all opposed.", "This is the lowest state found from six collinear starts. The list's distances and energies, per Cr or Pu atom, are from rougher runs with fewer k-points, on the structure to which parallel spins first relaxed. With the two compared states relaxed and with the full k-points, this state lies 153 meV per Cr or Pu atom below parallel spins. The order that is lowest in the list ends 9.3 meV per Cr or Pu atom above this one. The list leaves out the state without moments, which lies at +1947. In the list, the states at −24 and 0 are metals.", "Parallel spins gain 35 meV per Cr or Pu atom by a distortion that changes the crystal's symmetry, to which an opposed order led, and the comparison allows for that. Much of that gain may come from another filling of the f orbitals, and not from the atoms' moves."]}}